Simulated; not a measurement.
{"formula": "AgGaGe2O6", "space_group": "C2/c", "property": "orbital make-up of the electronic states", "method": {"name": "r²SCAN, with Löwdin's projections of the states", "program": "our DFT code", "known_error": "In our tests on 61 crystals, our DFT code and VASP agreed within 0.05 eV on a centre and 1 point on a share nine times in ten, but another choice of orbitals often changes a share by 10 to 60% of itself, and typically moves a centre by 0.1 eV, or by 0.3 for an early metal's d and 0.7 for a metal's p."}, "notes": ["Our DFT code projects the states on free atoms' orbitals, made orthogonal by Löwdin's method, and our own script averages over energy, so counts and shares are approximate.", "A shell's centre is the mean energy of the middle 80% of its filled states, over all its element's atoms, and its marks are the means around their 10% and 90% points. Its count includes its share of the bonds, so a formally empty shell has one too.", "What a shell has below the lowest energy that is counted, as in the 2s bands of N, O and F, is left out, so its count can be short.", "Energies are from the valence-band top, and states are counted down to −12 eV, or −17 for Ga 4s and Ge 4s. A shell may have gaps between its marks, so its centre is a mean and needn't be a level. Weight in a distant band can pull a mark far out, and the centre too.", "The shares of the highest filled and the lowest empty state are means over any states that are degenerate with them. Those within 0.3 eV can differ, since a flatter band nearby can outweigh that state.", "The remaining notes are on the crystal's structure and ground state.", "r²SCAN puts Cu's and Ag's filled d levels too high, so such a compound's gap is typically 0.8 to 1.5 eV too narrow, and can close."], "caution": "Some of these results are doubtful; see the notes after them.", "structure": {"cell": {"a": 10.01, "b": 10.891, "c": 5.489, "beta": 111.08}, "sites": [["Ag", "4e", 0, 0.0958, 0.25], ["Ga", "4e", 0, 0.7822, 0.25], ["Ge", "8f", 0.1889, 0.4179, 0.19], ["O", "8f", 0.0979, 0.2841, 0.065], ["O", "8f", 0.1254, 0.106, 0.6899], ["O", "8f", 0.1461, 0.461, 0.4626]], "relaxed_in": "r²SCAN", "starting_structure": "a calculated one from the Alexandria database"}, "values": {"filled_shells": {"Ag 4d": {"electrons_per_atom": 9.9, "centre_eV": -1.53, "lower_mark_eV": -3.4, "upper_mark_eV": -0.4}, "Ga 4s": {"electrons_per_atom": 0.5, "centre_eV": -7.4, "lower_mark_eV": -9.5, "upper_mark_eV": -4.5}, "Ga 4p": {"electrons_per_atom": 0.8, "centre_eV": -4.92, "lower_mark_eV": -7.1, "upper_mark_eV": -2.8}, "Ge 4s": {"electrons_per_atom": 0.5, "centre_eV": -8.93, "lower_mark_eV": -10.4, "upper_mark_eV": -6.1}, "Ge 4p": {"electrons_per_atom": 1.0, "centre_eV": -5.54, "lower_mark_eV": -7.5, "upper_mark_eV": -3.3}, "O 2p": {"electrons_per_atom": 5.0, "centre_eV": -3.81, "lower_mark_eV": -7.3, "upper_mark_eV": -1.9}}, "shares_within_0.3_eV_of_the_valence_band_top_percent": {"Ag 4d": 64, "O 2p": 30, "Ge 4p": 1, "Ga 4p": 1, "the rest": 5}, "shares_within_0.3_eV_of_the_conduction_band_bottom_percent": {"Ge 4s": 23, "Ga 4s": 12, "O 2p": 9, "Ag 4d": 2, "Ga 4p": 1, "Ge 4p": 1, "the rest": 52}, "shares_of_the_highest_filled_state_percent": {"Ag 4d": 63, "O 2p": 32, "Ge 4p": 1, "the rest": 4}, "shares_of_the_lowest_empty_state_percent": {"Ge 4s": 24, "Ga 4s": 12, "O 2p": 6, "Ag 4d": 3, "the rest": 54}}, "ground_state": {"method": "r²SCAN", "program": "our DFT code", "energy_above_hull_meV_per_atom": 89, "magnetic_order": "none"}, "notes_on_the_results": {"notes": ["The rest of the states lies in shells that aren't named, such as most elements' outer s, or in no orbital, as between the atoms. At the conduction-band bottom it is so large that the named shells are a poor description. Most metals' empty p shells aren't projected on, so their neighbours' counts and shares take in part of that weight."]}, "run_times": {"this_property": ["Our DFT code, r²SCAN single point with density of states (20 atoms, 80 k-points, 704-point k-mesh for the density of states): 38 s on 16 vCPUs (AMD EPYC)."]}}